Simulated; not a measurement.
{"formula": "Bi2Se3", "space_group": "Pnma", "property": "band gap under pressure", "method": {"name": "r²SCAN+rVV10, from cells of slightly less and more volume with the shape and atoms relaxed, at 0 K", "program": "dft", "known_error": "In our tests of r²SCAN on nine mostly stiff crystals without moments, the gap's dE/d ln V was on average 1.0 eV from the measured one and its dE/dP 7 meV per GPa, though a soft crystal's error per GPa can be many times that."}, "notes": ["Its molecules, chains or layers are only weakly bound to one another, so the modulus, and any slope per GPa, is rough.", "The slopes leave out spin–orbit coupling, which can change them.", "The remaining notes are on the crystal's structure and ground state.", "A real form can lie above another if it is made at high pressure or temperature. DFT can also misrank two forms, as r²SCAN puts rutile above anatase, and hcp Co above bcc.", "Without spin–orbit coupling, the gap in r²SCAN+rVV10 of a compound of Pb, Bi or Po can be far wider than the real one, as it is in PbTe and Bi₂Te₃.", "With spin–orbit coupling a gap in r²SCAN+rVV10 is usually too narrow, so it needn't be nearer the real one than the gap without."], "caution": "Some of these results are doubtful; see the notes after them.", "values": {"gap_slope_with_pressure_meV_per_GPa": null, "gap_slope_with_log_volume_eV": null, "least_direct_gap_slope_with_log_volume_eV": null, "hydrostatic_bulk_modulus_GPa": 28.3}, "measured": ["Measured on Bi2Se3 (rhombohedral tetradymite, R-3m): bulk modulus 53 GPa (300 K, high-pressure powder XRD).", "Measured on Bi2Se3 (R-3m): bulk modulus 32.9 GPa (powder, equation-of-state fit)."], "structure": {"cell": {"a": 11.963, "b": 4.121, "c": 11.541}, "sites": [["Bi", "4c", 0.0147, 0.25, 0.171], ["Bi", "4c", 0.3449, 0.25, 0.9614], ["Se", "4c", 0.0534, 0.25, 0.633], ["Se", "4c", 0.2161, 0.25, 0.3027], ["Se", "4c", 0.3745, 0.25, 0.5531]], "relaxed_in": "r²SCAN+rVV10", "starting_structure": "a measured one from the Crystallography Open Database"}, "ground_state": {"method": "r²SCAN+rVV10", "program": "dft", "energy_above_hull_meV_per_atom": 11, "band_gap_eV": 1.27, "band_gap_with_spin_orbit_eV": 0.79, "magnetic_order": "none"}, "notes_on_the_results": {"notes": ["With 2% less and more volume (steps of 0.02 in ln V), and the shape and atoms relaxed, the pressure changes by +0.62 and −0.51 GPa, which is a bulk modulus of 28.3 GPa. Each 1% of volume changes a by 0.66%, b by 0.12% and c by 0.22%.", "The r²SCAN+rVV10 gap changes by −7 meV when squeezed and by −3 meV when stretched. Those make no single slope. The squeezed side alone gives a dE/d ln V of 0.34 eV and the stretched side −0.16, and neither counts as a result.", "The least direct gap changes by −7 meV when squeezed and by −4 meV when stretched. Those make no single slope. The squeezed side alone gives a dE/d ln V of 0.33 eV and the stretched side −0.18, and neither counts as a result.", "The remaining notes are on the crystal's structure and ground state.", "The crystal lies 11 meV per atom above another structure of this formula, a measured one (COD 9011965) in space group R-3m.", "The ground state's band edges weren't searched for again with spin–orbit coupling, so its gap with that may be too wide."]}, "run_times": {"this_property": ["r²SCAN+rVV10 relaxation in a fixed cell, 8 runs (20 atoms, 84 k-points): from 26 s (3 steps) to 59 s (6 steps) on 16 vCPUs (AMD EPYC), summing to 5.6 min.", "r²SCAN+rVV10 single point with band energies, 3 runs (20 atoms, 20 k-points): from 8 s to 11 s (both of those: bands at 18 k-points) on 16 vCPUs (AMD EPYC), summing to 28 s.", "Together these used 97 vCPU-minutes."]}}